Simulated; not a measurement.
{"formula": "Ba4IrSI2", "space_group": "P2/m", "property": "relaxed structure and formation energy", "method": {"name": "r²SCAN+rVV10", "program": "our DFT code"}, "notes": ["A learned potential took the relaxation's first steps, and DFT finished it. No distortion of lower symmetry was looked for, except any that an order of spins or orbitals brings, so the crystal may be unstable against one.", "The values with spin–orbit coupling rest on a further run, with no atom moved. All the others leave it out. In our tests on six compounds, our DFT code and VASP differed by 0.01 eV per atom on average in the coupling's effect on the formation energy.", "The hull is built from a list of measured and predicted phases of these elements, in the same method. Most of those were relaxed by a learned potential and then loosely by DFT, which in a few left the potential's cell as it was.", "In our tests the cohesive energies of 22 transition metals missed by 0.4 eV per atom on average, and a compound carries its elements' errors in proportion.", "The states at the Fermi level are averaged over about 0.1 eV.", "A label such as Ba1 counts that element's sites, in the structure's order.", "Our list of phases has no other structure of this formula, so none was compared."], "values": {"formation_energy_eV_per_atom": -1.52, "energy_above_hull_meV_per_atom": 0, "cohesive_energy_eV_per_atom": 4.33, "band_gap_eV": 0.0, "states_at_fermi_level_per_eV_per_atom": 0.45, "unenhanced_sommerfeld_coefficient_mJ_per_K2_per_mol_of_atoms": 1.07, "density_g_per_cm3": 5.67, "volume_Å3_per_atom": 37.61, "magnetic_order": "none", "formation_energy_with_spin_orbit_eV_per_atom": -1.498, "band_gap_with_spin_orbit_eV": 0.0, "states_at_fermi_level_with_spin_orbit_per_eV_per_atom": 0.47, "dimensions_of_bonding": 3, "is_polar": false, "nearest_neighbours_Å": {"Ba–Ir": 2.94, "Ba–S": 3.13, "Ba–I": 3.57}, "neighbours": {"Ba1": "1 Ir at 2.94 Å, 2 S at 3.18 Å and 3 I (2 at 3.62 and 1 at 3.75 Å)", "Ba2": "2 Ir at 3.12 Å, 1 S at 3.13 Å and 3 I (1 at 3.57 and 2 at 3.66 Å)", "Ir": "6 Ba (2 at 2.94 and 4 at 3.12 Å) [octahedron, angles 86 to 94°]", "S": "6 Ba (2 at 3.13 and 4 at 3.18 Å)", "I1": "6 Ba (2 at 3.57 and 4 at 3.62 Å)", "I2": "6 Ba (4 at 3.66 and 2 at 3.75 Å)"}, "lowest_mixture_of_other_formulas": [{"formula": "Ba2SI", "space_group": "R-3m", "share_of_atoms": 0.5, "formation_energy_eV_per_atom": -2.049, "structure_is_from": "Alexandria"}, {"formula": "Ba3IrI2", "space_group": "C2/m", "share_of_atoms": 0.265, "formation_energy_eV_per_atom": -1.195, "structure_is_by_analogy": true}, {"formula": "Ba2Ir2I", "space_group": "R-3m", "share_of_atoms": 0.184, "formation_energy_eV_per_atom": -0.891, "structure_is_by_analogy": true}, {"formula": "Ba6Ir", "space_group": "Pnma", "share_of_atoms": 0.051, "formation_energy_eV_per_atom": -0.159, "structure_is_from": "Alexandria"}], "energy_above_that_mixture_meV_per_atom": -7}, "structure": {"cell": {"a": 7.961, "b": 4.553, "c": 8.66, "beta": 106.56}, "sites": [["Ba", "2m", 0.2483, 0, 0.8057], ["Ba", "2n", 0.2294, 0.5, 0.2006], ["Ir", "1a", 0, 0, 0], ["S", "1e", 0.5, 0.5, 0], ["I", "1f", 0, 0.5, 0.5], ["I", "1g", 0.5, 0, 0.5]], "relaxed_in": "r²SCAN+rVV10", "before_relaxation": {"source": "a calculated one from the Alexandria database", "space_group": "P2/m", "cell": {"a": 8.107, "b": 4.636, "c": 8.83, "beta": 106.62}, "sites": [["Ba", "2m", 0.2504, 0, 0.8071], ["Ba", "2n", 0.2291, 0.5, 0.1998], ["Ir", "1a", 0, 0, 0], ["S", "1e", 0.5, 0.5, 0], ["I", "1f", 0, 0.5, 0.5], ["I", "1g", 0.5, 0, 0.5]]}}, "notes_on_the_results": {"notes": ["Through its 2 S and 3 I, Ba1 shares edges with 8 Ba, and corners with 9 Ba (Ba–S/I–Ba 76 to 180°). Through its 1 S and 3 I, Ba2 shares edges with 5 Ba, and corners with 10 Ba (Ba–S/I–Ba 76 to 180°). That count leaves out Ir.", "The formation energy is relative to bcc Ba, fcc Ir, orthorhombic S₈ and solid I₂.", "The relaxed crystal is itself among the listed phases, one from Alexandria.", "No lower state came from starting with parallel or opposed spins. The first, coarse run had moments, which died in the relaxation."], "on_the_method": {"known_error": "On compounds with a large volume per atom in our tests, it missed measured formation enthalpies by 0.06 eV per atom and volumes by 1.7% on average. Its competing phases and elements may have used any of our builds. Put on one zero, their energies agreed within 0.13 meV per atom in nine of ten, but about one magnetic run in fifty ended in another state."}}, "run_times": {"relaxation_and_ground_state": ["The learned potential PET-MAD, first guess at the structure, which DFT may not use (8 atoms): 19 s on 4 vCPUs (Intel Xeon).", "Our DFT code, r²SCAN+rVV10 single point, 4 runs (8 atoms): from 16 s to 24 s (both of those: 120 k-points, light settings) on 4 vCPUs (Intel Xeon), summing to 82 s.", "Our DFT code, r²SCAN+rVV10 single point, 7 runs (spin-polarised, light settings): from 6 s (8 atoms, 120 k-points) to 49 s (16 atoms, 60 k-points) on 16 vCPUs, summing to 2.4 min.", "Our DFT code, r²SCAN+rVV10 relaxation, 2 runs (8 atoms): 13 s (288 k-points, 5 steps) and 57 s (140 k-points, spin-polarised, 6 steps) on 16 vCPUs.", "Our DFT code, r²SCAN+rVV10 single point with band energies (8 atoms, 144 k-points, bands at 227 k-points): 20 s on 16 vCPUs (Intel Xeon).", "Our DFT code, r²SCAN+rVV10 single point with density of states (8 atoms, 72 k-points, 576-point k-mesh for the density of states): 18 s on 16 vCPUs (Intel Xeon).", "Our DFT code, r²SCAN+rVV10+SOC single point with density of states (8 atoms, 72 k-points, 576-point k-mesh for the density of states): 44 s on 16 vCPUs (Intel Xeon).", "Together these used 85 vCPU-minutes."]}}